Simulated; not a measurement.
{"formula": "Ca4TiN4", "space_group": "P-1", "property": "point defect", "of": {"defect": "interstitial H"}, "method": {"name": "r²SCAN supercell at one k-point, searched from several starting structures in PBEsol, corrected for its size, and set against HSE06's band edges", "program": "VASP 6.6.1, with our DFT code for the band edges and the permittivity, and pydefect 0.10.1 for the correction", "known_error": "Hydrogen's levels were 0.07 eV from measured ones on average in eight semiconductors; formation energies were 0.5 eV off for Schottky and Frenkel pairs, nearly all in halides, and a like calculation of neutral oxygen vacancies was 0.8 eV off."}, "notes": ["Charges from +1 to −1 were calculated, in a supercell of 54 atoms whose images lie 9.8 Å apart. There, at one mean-value k-point, away from Γ, VASP relaxed twelve defect structures with PBEsol, and then, with r²SCAN, the best at each charge that the defect held. A relaxation stops, often at its first step in the second functional, once it is predicted to gain under 4 meV more in the first or 8 meV in the second, and that gain is counted. One that runs out of steps may have up to 50 meV left. The size correction (after Kumagai and Oba) uses a static permittivity of 14.0 to 18.1 by axis.", "Only its likeliest places were calculated, so a lower one may have been missed. Only the nearest neighbours are listed, so longer bonds may be left out. HSE06 often makes so wide a gap too narrow, by a few tenths of an eV or, in the widest, by over 2 eV, so levels may lie further from one edge or both than is given, and one just inside the true gap may be missed. The edges' error also passes into the formation energies of charged states, and of those with a shallow or localised carrier.", "The remaining notes are on the crystal's structure and ground state.", "The gap in r²SCAN is typically 20 to 30% too narrow, by our tests."], "caution": "Some of these results are doubtful; see the notes after them.", "structure": {"cell": {"a": 5.972, "b": 6.009, "c": 8.957, "alpha": 71.69, "beta": 79.55, "gamma": 67.97}, "sites": [["Ca", "2i", 0.2287, 0.4204, 0.3231], ["Ca", "2i", 0.2358, 0.9543, 0.1063], ["Ca", "2i", 0.2611, 0.7703, 0.5189], ["Ca", "2i", 0.2706, 0.5191, 0.9274], ["Ti", "2i", 0.284, 0.1523, 0.7435], ["N", "2i", 0.0294, 0.2916, 0.8898], ["N", "2i", 0.1186, 0.1674, 0.5718], ["N", "2i", 0.482, 0.3649, 0.696], ["N", "2i", 0.487, 0.824, 0.8639]], "relaxed_in": "r²SCAN", "starting_structure": "a measured one from the Crystallography Open Database"}, "values": {"host_band_gap_eV": 2.48, "stable_charges": [1, -1], "further_charges_may_be_stable": true, "transition_levels": [{"charges": "+1/-1", "above_valence_band_eV": 1.4, "below_conduction_band_eV": 1.08}], "formation_energy_with_fermi_level_at_valence_band_top_eV": {"+1": -0.82, "-1": 1.99}, "formation_energy_with_fermi_level_in_mid_gap_eV": 0.42, "growth_for_these_energies": {"favours_the_defect": "most", "chemical_potentials_from_elements_at_0_K_eV": {"H": -0.71}, "in_equilibrium_with": ["H₂ gas at 1000 K and 1 bar"]}}, "ground_state": {"method": "r²SCAN", "program": "our DFT code", "energy_above_hull_meV_per_atom": 0, "magnetic_order": "none"}, "notes_on_the_results": {"notes": ["Aligned by the mean electrostatic potential, HSE06's valence-band top lies 0.46 eV below r²SCAN's, and its conduction-band bottom 0.10 eV above r²SCAN's, whose gap is 1.93 eV with the supercell's settings. Unless it is said below, a deep level stays put while those edges move, so its depth changes by that edge's shift.", "The level (+1/−1) is where those two charges cross, but the charge 0 may be stable between them, since the search for a trapped electron found only one that has at most a quarter of its orbital on any one atom, and whose depth this method can't give. Such a carrier can still be a small polaron that one atom shares with its neighbours. By r²SCAN or r²SCAN+rVV10, with the self-interaction taken out, most that we examined had over two thirds of their orbital on seven atoms. The charge of −1 may not be stable at all, since the state at a charge of 0 may lie lower.", "At a charge of +1, it has 1 N at 1.04 Å. At a charge of −1, it has 4 Ca at 2.21 to 2.27 Å.", "These further numbers aren't settled. A state at a charge of 0 isn't counted, since a carrier might trap itself more deeply. If it is counted, then by r²SCAN's own states, at +1, 0 and −1, the metastable (+1/0) lies 0.44 eV below the conduction-band bottom. At a charge of 0 the search for a trapped electron found one that is bound by 0.52 eV, but only 18% of it lies on its leading atom. The distortion that traps the electron costs 0.72 eV, so that its light would peak at 1.25 eV.", "H₂ is taken as no richer than at 1000 K and 1 bar, and all else is at 0 K. With the Fermi level less than 0.82 eV above the valence-band top, or less than 0.49 eV below the conduction-band bottom, its energy is below zero, so it would form until it had pushed the Fermi level back."]}, "run_times": {"this_property": ["Our DFT code, r²SCAN single point (18 atoms, 32 k-points): 10 s on 4 vCPUs (AMD EPYC).", "Our DFT code, HSE06 single point (18 atoms, 32 k-points): 2.0 min on 16 vCPUs (AMD EPYC).", "Our DFT code, r²SCAN single point with band energies (18 atoms, 75 k-points, bands at 4 k-points): 7 s on 16 vCPUs (AMD EPYC).", "Our DFT code, r²SCAN DFPT Γ-point phonons, permittivity and Born charges with their ground state (18 atoms, 60 k-points, further k-points of its own for the field's response): 84 s on 16 vCPUs (AMD EPYC).", "pydefect, finite-size charge corrections, 18 runs: 1 to 3 s each on 4 vCPUs, summing to 35 s.", "Its runs, timed or not, include those on the perfect crystal, and any on an element, but not those behind its hull of competing phases."]}}